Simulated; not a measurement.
{"formula": "CsLi2Sb", "space_group": "Pmmn", "property": "refractive index and optical absorption", "method": {"name": "r²SCAN+rVV10 by independent particles, moved to HSE06's gap, without excitons, local fields, phonons or spin–orbit coupling", "program": "dft", "known_error": "In our tests on 54 crystals with direct gaps over 1.2 eV, it missed the refractive index measured below the gap by 3% on average, while Abbe numbers were about a quarter too high, and absorption near the edge was often only half the measured."}, "notes": ["If p, d or f levels of Sb form a band edge, spin–orbit coupling mixes them, which can brighten a weak or forbidden transition, though not one that parity forbids, and can shrink the spread between polarisations.", "The onsets share the error of HSE06's gap. In our tests on 150 semiconductors to which it gave 1 to 4 eV, HSE06 missed the measured gap by 0.3 eV on average, and was up to about 1 eV too narrow in ionic ones.", "The remaining notes are on the crystal's structure and ground state.", "The gap in r²SCAN+rVV10 is typically 20 to 30% too narrow, by our tests."], "caution": "Some of these results are doubtful; see the notes after them.", "structure": {"origin_choice": 2, "cell": {"a": 4.794, "b": 7.475, "c": 6.993}, "sites": [["Cs", "2a", 0.25, 0.25, 0.1007], ["Li", "4e", 0.25, 0.0634, 0.5805], ["Sb", "2b", 0.25, 0.75, 0.3616]], "relaxed_in": "r²SCAN+rVV10", "starting_structure": "a calculated one, made by putting other elements into a structure from the Materials Project or the Crystallography Open Database and relaxing it with the learned potential PET-OMat"}, "values": {"refractive_index_at_long_wavelengths": 2.46, "electronic_permittivity": 6.07, "refractive_index_at_589_nm": 3.05, "refractive_index_at_589_nm_by_polarisation": {"along a": 2.85, "along b": 3.23, "along c": 3.06}, "birefringence_at_long_wavelengths": 0.05, "birefringence_at_589_nm": 0.382, "abbe_number": null, "onset_of_direct_absorption_at_1_per_μm_eV": 2.03, "onset_above_band_gap_eV": 0.58, "onset_of_direct_absorption_at_10_per_μm_eV": 2.44, "direct_absorption_at_589_nm_per_μm": 1.9, "efficiency_of_an_ideal_solar_cell_0.5_μm_thick_by_direct_absorption_percent": 17.4}, "ground_state": {"method": "r²SCAN+rVV10", "program": "dft", "energy_above_hull_meV_per_atom": 0, "magnetic_order": "none"}, "notes_on_the_results": {"notes": ["Every transition is moved up by 0.23 eV, which makes the least direct gap 1.45 eV, as in HSE06. That is also its band gap.", "The transition across r²SCAN+rVV10's least direct gap, at Γ, is weak: its Kane energy 2|p|²/m is 0.35 eV, as a mean over polarisations (1.0 along a, 0.00 along b and 0.00 along c). The first transition at that point whose mean Kane energy is 1 eV or more lies 0.55 eV higher.", "Direct absorption that is under 1 per μm, but can still matter in a thick piece, begins at the least direct gap of 1.45 eV.", "Some polarisation reaches 1 per μm at 2.00 eV, and at 2.32 eV all of them do, a spread of 0.32 eV. By axis, it is first reached at 2.32 eV along a, 2.00 eV along b and 2.11 eV along c.", "Up to 8 eV, the mean ε₂, smoothed by 0.1 eV, has peaks of 10 at 3.6 eV and 9.6 at 4.5 eV.", "Light of 589 nm lies above the direct gap, so the index there is the real part of a complex one, which we haven't tested and which can change fast with the wavelength. The mean index rises by 0.3776 from 656 to 486 nm, for an Abbe number of 5.5, which doesn't count, since the crystal absorbs at or near those wavelengths.", "Sunlight (AM1.5G) offers 30.8 mA/cm² above the band gap of 1.45 eV, of which a film 500 nm thick on a mirror, with no reflection at its front, absorbs 16.7. With only the radiative loss of a perfect absorber with that gap, a film's efficiency would be 17.4%.", "Spin–orbit coupling, which is left out, narrows the least direct gap by 0.06 eV, and may move the onsets by as much."]}, "run_times": {"this_property": ["HSE06 single point with band energies (8 atoms, 64 k-points, bands at 1 k-point): 12 s on 16 vCPUs (AMD EPYC).", "r²SCAN+rVV10 single point with independent-particle optics (8 atoms, 72 k-points, 36-point k-mesh for the optics, 74 bands, k·p interpolation between the k-points): 34 s on 4 vCPUs (Intel Xeon).", "r²SCAN+rVV10 single point with independent-particle optics (8 atoms, 72 k-points, 1 k-point for the optics, 14 empty bands): 16 s on 4 vCPUs (Intel Xeon).", "Together these used 6.5 vCPU-minutes."]}}